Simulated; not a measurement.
{"formula": "InF2", "space_group": "C2/c", "property": "surface energy and band edges", "of": {"face": "(1 1 -1)", "termination": "F, with half a plane of In at 0.09 Å and F at 1.07 Å beneath it as cut"}, "method": {"name": "r²SCAN on a slab, with HSE06 for the band edges that are marked so", "program": "dft", "known_error": "In our tests on ten faces, ionisation energies were on average 0.4 eV off in HSE06 and 0.8 in r²SCAN, and up to 1.1 and 1.7 too low (MgO), and seven faces' affinities 0.3 and 0.4 eV off on average, and up to 0.9 and 1.2; the surface energy is untested."}, "notes": ["The cut isn't flat, but goes round some atoms.", "The cut breaks 7.9 In–F (2.10 to 2.65 Å) bonds per nm², for the two new faces together.", "The slab is bare and stoichiometric. A learned potential (PET-OMat) chose its cut and starting positions, from which r²SCAN relaxed it, with its middle held. A reconstruction may have been missed.", "The remaining notes are on the crystal's structure and ground state.", "The gap of a halide in r²SCAN is typically 25 to 35% too narrow, by our tests."], "structure": {"cell": {"a": 13.382, "b": 5.287, "c": 5.829, "beta": 106.36}, "sites": [["In", "4c", 0.25, 0.25, 0], ["In", "4e", 0, 0.2457, 0.25], ["F", "8f", 0.1045, 0.405, 0.9522], ["F", "8f", 0.2037, 0.0633, 0.6682]], "relaxed_in": "r²SCAN", "starting_structure": "a calculated one from the Alexandria database", "slab": {"atoms": 60, "thickness_A": 19.5, "surface_cell": {"a": 7.19, "b": 7.87, "gamma": 63.8}}}, "values": {"surface_energy_J_per_m2": 0.41, "ionisation_energy_eV": 5.57, "electron_affinity_eV": 4.2, "ionisation_energy_hse06_eV": 5.79, "electron_affinity_hse06_eV": 3.88, "gap_at_face_eV": 1.37, "tensile_surface_stress_averaged_over_directions_N_per_m": 0.1, "outer_atoms_move_out_from_slab_middle_A": {"F": -0.02}}, "ground_state": {"method": "r²SCAN", "program": "dft", "energy_above_hull_meV_per_atom": 0, "magnetic_order": "none"}, "notes_on_the_results": {"notes": ["Relaxing forms new In–F bonds of 2.35 Å in place of severed ones.", "Another cut of this face gives 0.47 J/m²."]}, "run_times": {"this_property": ["The learned potential PET-OMat, first guess at the structure, which DFT may not use (12 atoms): 11 s on 4 vCPUs (Intel Xeon).", "The learned potential PET-OMat, screening and relaxations of candidate slabs, 3 runs (at most 128 atoms): from 2.5 min (1 face) to 9.4 min (15 faces) on 16 vCPUs (AMD EPYC), summing to 14 min.", "r²SCAN relaxation in a fixed cell, 10 runs (cell with vacuum): from 12 s (24 atoms, 12 k-points, 5 steps) to 72 s (36 atoms, 9 k-points, 17 steps) on 16 vCPUs (AMD EPYC), summing to 6.1 min.", "r²SCAN single point, 10 runs (cell with vacuum): from 11 s (24 atoms, 16 k-points) to 25 s (60 atoms, 9 k-points) on 16 vCPUs (AMD EPYC), summing to 3.0 min.", "r²SCAN single point, 8 runs: from 6 s (12 atoms, 63 k-points) to 23 s (36 atoms, 4 k-points, cell with vacuum) on 4 vCPUs (AMD EPYC), summing to 2.0 min.", "r²SCAN single point with band energies, 5 runs (cell with vacuum): from 39 s (60 atoms, 9 k-points, bands at 20 k-points) to 51 s (36 atoms, 16 k-points, bands at 38 k-points) on 16 vCPUs (AMD EPYC), summing to 3.8 min.", "r²SCAN single point with band energies, 2 runs (12 atoms, bands at 1 k-point): 6 s (48 k-points) and 10 s (75 k-points) on 4 vCPUs (AMD EPYC).", "HSE06 single point with band energies (12 atoms, 75 k-points, bands at 2 k-points): 22 s on 16 vCPUs (AMD EPYC).", "HSE06 single point, 5 runs (cell with vacuum): from 29 s (24 atoms, 9 k-points) to 42 s (36 atoms, 4 k-points) on 16 vCPUs (AMD EPYC), summing to 3.2 min.", "Together these used 8.4 vCPU-hours.", "These runs were for 5 cuts of its faces together."]}}